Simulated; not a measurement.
{"formula": "Cu2CdGeSe4", "space_group": "I-42m", "property": "point defect", "of": {"defect": "Sb on Ge's site"}, "method": {"name": "r²SCAN supercell at one k-point, searched from several starting structures in PBEsol, corrected for its size, and set against HSE06's band edges", "program": "VASP 6.6.1, with our DFT code for the band edges and the permittivity, and pydefect 0.10.1 for the correction", "known_error": "Twenty donors' levels were 0.15 eV from measured ones on average, but the seven deeper than 0.1 eV were 0.4 off and the worst 1.4; formation energies were 0.5 eV off for Schottky and Frenkel pairs, nearly all in halides, and a like calculation of neutral oxygen vacancies was 0.8 eV off."}, "notes": ["Only the nearest neighbours are listed, so longer bonds may be left out.", "The remaining notes are on the crystal's structure and ground state.", "r²SCAN puts Cu's and Ag's filled d levels too high, so such a compound's gap is typically 0.6 to 1.1 eV too narrow, and can close."], "caution": "Some of these results are doubtful; see the notes after them.", "values": {"host_band_gap_eV": 0.85, "stable_charges": [1, 0], "transition_levels": [{"charges": "+1/0", "above_valence_band_eV": 0.71, "below_conduction_band_eV": 0.14}], "formation_energy_with_fermi_level_at_valence_band_top_eV": {"+1": 0.51, "0": 1.22, "-1": 2.33}, "formation_energy_with_fermi_level_in_mid_gap_eV": 0.93, "growth_for_these_energies": {"favours_the_defect": "most", "chemical_potentials_from_elements_at_0_K_eV": {"Sb": -0.03, "Ge": 0.0}, "in_equilibrium_with": ["elemental Ge", "solid GeSe₂ from the Materials Project", "solid GeSbSe (structure by analogy)"]}, "unpaired_electrons": {"+1": 0, "0": 1}}, "structure": {"cell": {"a": 5.773, "c": 11.081}, "sites": [["Cu", "4d", 0, 0.5, 0.25], ["Cd", "2a", 0, 0, 0], ["Ge", "2b", 0, 0, 0.5], ["Se", "8i", 0.2307, 0.2307, 0.3648]], "relaxed_in": "r²SCAN", "starting_structure": "a calculated one from the Materials Project"}, "ground_state": {"method": "r²SCAN", "program": "our DFT code", "energy_above_hull_meV_per_atom": 3, "magnetic_order": "none"}, "notes_on_the_results": {"notes": ["Charges from +1 to −1 were calculated, in a supercell of 48 atoms whose images lie 10.7 Å apart. There, at one mean-value k-point, away from Γ, VASP relaxed ten defect structures with PBEsol, and then, with r²SCAN, the best at each charge that the defect held. A relaxation stops, often at its first step in the second functional, once it is predicted to gain under 4 meV more in the first or 8 meV in the second, and that gain is counted. One that runs out of steps may have up to 50 meV left. The size correction (after Kumagai and Oba) uses a static permittivity of 13.2 to 13.5 by axis, from our DFT code's perturbation theory with r²SCAN. That functional gives this crystal a direct gap of only 0.16 eV, so the permittivity is a rough one, from a coarse k-mesh that avoids the points of high symmetry.", "Aligned by the mean electrostatic potential, HSE06's valence-band top lies 0.52 eV below r²SCAN's, and its conduction-band bottom 0.16 eV above r²SCAN's, whose gap is 0.16 eV with the supercell's settings. Unless it is said below, a deep level stays put while those edges move, so its depth changes by that edge's shift.", "No negative state was found to be stable in the gap (though the crossing (0/−1) lies only 0.26 eV inside the conduction band).", "At a charge of +1, it has 4 Se at 2.59 Å, where Ge had 4 Se at 2.41 Å. At a charge of 0, with one unpaired electron and 66% of the atoms' spin on four Se and one Sb, it has 4 Se at 2.67 Å, where Ge had 4 Se at 2.41 Å.", "These energies put the crystal 3 meV per atom above its competing phases of other formulas, which is within the functional's error, so it is taken as level with them, which narrows the chemical potentials' range or fixes them.", "Not every starting structure settled in the search for a distortion that traps an electron at a charge of +1, so a lower state at a charge of 0 may have been missed.", "The remaining notes are on the crystal's structure and ground state.", "An estimate puts this formula's other structure higher. It rests on a stored DFT result in our DFT code's r²SCAN+rVV10, shifted by a fit to the scale of our DFT code's r²SCAN. Only the shift depends on a structure that a learned potential relaxed."]}, "run_times": {"this_property": ["Our DFT code, r²SCAN single point (8 atoms, 75 k-points): 8 s on 4 vCPUs (AMD EPYC).", "Our DFT code, HSE06 single point with band energies, 2 runs (8 atoms, 75 k-points): 41 s (bands at 1 k-point) and 57 s (bands at 3 k-points) on 16 vCPUs (AMD EPYC).", "Our DFT code, HSE06 single point (8 atoms, 75 k-points): 34 s on 16 vCPUs (AMD EPYC).", "Our DFT code, r²SCAN single point with band energies (8 atoms, 5×5×5 k-mesh, bands at 4 k-points): 15 s on 4 vCPUs (AMD EPYC).", "Our DFT code, r²SCAN DFPT permittivity and Born charges with their ground state (8 atoms, 75 k-points): 18 min on 4 vCPUs (AMD EPYC).", "Our DFT code, r²SCAN DFPT Γ-point phonons with their ground state (8 atoms, 75 k-points): 13 min on 16 vCPUs (AMD EPYC).", "pydefect, finite-size charge corrections, 10 runs: 2 s each on 4 vCPUs, summing to 20 s.", "Its runs, timed or not, include those on the perfect crystal, and any on an element, but not those behind its hull of competing phases."]}}